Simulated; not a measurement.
{"material": "amorphous SiO₂/largely crystalline HfO₂ with an oxide layer of 75% W and 25% Ge", "family": "dipole layers between amorphous silica and largely crystalline hafnia", "design": {"dopant": "W", "codopant": "Ge", "share": 25}, "added_cations_1e14_per_cm2": {"Ge": 1.81, "W": 5.44}, "method": "Learned potentials made this structure. NEP89 quenched the two films, and PET-MAD relaxed them, and then, with every mass set to 25 u, melted the middle of the stack at 5000 K, held it at 3200 K for 4.5 ps, cooled it to 1400 K in 9 ps and then to 100 K, and relaxed it. r²SCAN at 500 eV (PAW, Γ point, dipole correction) then relaxed it for up to 12 steps, towards 0.12 eV/Å. Atoms tagged 0 stayed where the potentials put them, and those tagged 2 moved as one body. The undoped stacks' and crystalline oxides' values were calculated beforehand in the DFT code, with the same PAW files. A threshold shift is the vacuum step of a blank, which is the same stack with a layer of HfO₂, less this stack's.", "check_against_measurements": "This method missed its check: for six elements, differences between mean shifts were 0.32 V off, where 0.25 was allowed and predicting no change gives 0.44. That supports a large change's direction, and not its size. The other quantities are unchecked. No measured shift was compared for Ge. No measured shift was compared for W.", "limits": "There is no silicon channel, gate metal or fixed charge, and the layer was put at the interface by hand. The potentials have no explicit long-range electrostatics. PET-MAD's energies favour large dipoles more than r²SCAN's do, so it probably exaggerates differences between layers. The slab's free faces can set its gap. The melt's height is fixed by an assumed volume for each oxide, which the added thickness mostly repeats.", "note": "This is one small glass. Its step scatters from glass to glass by 0.6 to 1.2 V, depending on the layer, so only the mean of many is a prediction. A state's shares are as the DFT code divides it among the atoms, and another division would give other shares.", "zero_of_the_shifts": "The blank only adds HfO₂ to HfO₂, which should shift nothing, yet its vacuum step lies 0.26 ± 0.05 V from that of the stack with no layer, for an unknown cause. So the zero of these shifts is unsure by about that much, and those from the blank were mostly more negative than the measured ones.", "threshold_shift_of_all_cells_V": {"mean": -0.291, "standard_error": 0.09, "cells": 120, "mean_from_the_stack_with_no_layer": -0.028}, "r2SCAN": {"vacuum_step_hafnia_less_silica_eV": -1.254, "slab_gap_eV": 2.763, "highest_filled_state_shares": {"O": 0.96, "Si": 0.0, "Hf": 0.04, "Ge": 0.0, "W": 0.0}, "lowest_empty_state_shares": {"O": 0.4, "Si": 0.01, "Hf": 0.02, "Ge": 0.01, "W": 0.57}, "threshold_shift_V": -0.168, "largest_force_left_eV_per_angstrom": 0.484, "dopants": {"Ge": {"effective_coordination_number": 3.97, "oxygen_bond_angstrom": 1.755, "share_of_its_oxygens_on_Si": 0.0, "share_of_its_oxygens_on_Hf": 0.38}, "W": {"effective_coordination_number": 4.38, "oxygen_bond_angstrom": 1.83, "share_of_its_oxygens_on_Si": 0.07, "share_of_its_oxygens_on_Hf": 0.52}}, "Si_O_Si_bridges": 47, "oxygens_on_one_Si": 2, "O_O_bonds": 0}, "structure_from_the_learned_potentials": {"cell_angstrom": [10.5, 10.5, 30.0], "elements": "O O Si O O O O O O Si Si O Si Si Si O O O Si O O O Si O O O Si Si O O Si O O O Si O Si O O Si O O O O O Si O Si O Si Si O O Si Si Si O O O O O Si O O O O Si Si O O O O Hf Hf O Hf O O Hf O Hf O O Hf Hf O Hf O Hf O O O O O O Hf O O O O O Hf O Hf O O Hf Hf O O Hf O O O O O O O O O Hf O O O O Hf O O Hf Hf Hf O O Hf O Hf Hf O O O O O Hf O Ge O O W O O O O W O W O O O O O O O O O W W O Ge W O O O O O", "tags": "100001000111110101000100000111101001000111011101100111001001000100101010111212121111222121222211111122111121212122212122121122121111222222221122111111111111111111111111111111", "positions_angstrom": [[5.31, 4.287, 9.998], [2.27, 1.735, 8.192], [4.449, 5.534, 5.994], [8.019, 7.15, 5.001], [8.524, 3.012, 6.226], [10.246, 5.507, 10.156], [5.318, 6.712, 5.253], [0.569, 9.319, 8.441], [6.514, 10.289, 7.492], [2.808, 0.749, 9.342], [2.191, 8.058, 11.668], [5.818, 8.612, 9.549], [0.331, 3.07, 12.328], [1.775, 0.458, 12.106], [6.81, 8.898, 8.309], [9.431, 3.787, 12.842], [5.598, 1.404, 5.628], [8.328, 9.044, 8.931], [6.651, 0.181, 5.893], [6.735, 7.722, 7.199], [9.37, 0.597, 7.645], [3.302, 0.857, 12.528], [8.494, 4.187, 7.338], [1.124, 5.967, 8.117], [9.398, 8.479, 6.692], [2.342, 7.92, 6.97], [1.857, 1.486, 6.604], [9.719, 3.994, 9.903], [4.165, 1.234, 10.047], [2.348, 6.698, 12.576], [8.224, 4.611, 12.114], [7.057, 4.287, 8.039], [4.061, 4.64, 12.283], [2.818, 5.676, 5.9], [5.484, 4.293, 8.383], [1.528, 4.112, 12.682], [4.62, 2.615, 6.126], [8.17, 0.663, 5.457], [8.886, 5.684, 6.922], [5.244, 8.714, 11.055], [1.546, 9.357, 12.428], [5.899, 7.529, 11.969], [1.88, 10.378, 6.372], [3.652, 8.486, 11.109], [0.165, 2.968, 10.704], [1.167, 6.13, 9.72], [4.791, 5.529, 7.589], [2.562, 5.165, 12.02], [8.352, 6.235, 12.37], [1.972, 9.331, 7.605], [1.638, 6.504, 6.65], [4.947, 5.324, 19.424], [0.738, 1.542, 12.776], [5.337, 3.935, 11.587], [9.27, 1.555, 6.322], [6.573, 7.714, 5.579], [1.315, 7.612, 10.361], [0.367, 1.914, 6.045], [4.869, 4.063, 5.394], [3.627, 0.401, 16.995], [4.868, 2.918, 7.728], [9.285, 6.987, 6.04], [3.149, 9.836, 8.597], [5.434, 2.359, 11.929], [9.59, 3.572, 8.366], [6.321, 9.27, 5.107], [4.624, 1.02, 11.592], [9.541, 9.507, 7.948], [1.682, 0.582, 10.49], [3.066, 2.214, 5.807], [2.344, 5.231, 10.398], [0.346, 6.641, 5.649], [1.721, 4.238, 17.374], [8.312, 4.477, 20.866], [6.706, 10.352, 21.246], [3.187, 0.647, 23.461], [4.942, 1.541, 19.212], [8.437, 9.738, 22.983], [4.829, 9.618, 20.884], [6.686, 7.333, 24.996], [10.124, 1.62, 19.259], [0.618, 3.66, 15.696], [10.318, 5.388, 21.117], [2.672, 9.13, 17.578], [10.187, 5.894, 23.473], [3.183, 4.52, 24.946], [8.44, 3.23, 24.569], [5.294, 7.762, 20.292], [4.938, 8.481, 24.567], [8.99, 2.725, 20.341], [1.438, 7.01, 23.18], [4.936, 1.765, 23.176], [4.937, 7.012, 23.178], [3.185, 9.771, 24.929], [8.488, 5.545, 19.177], [8.605, 9.597, 20.886], [4.826, 2.369, 15.434], [3.833, 7.361, 17.914], [10.188, 0.335, 21.204], [5.899, 6.049, 17.093], [10.185, 7.332, 24.995], [3.187, 5.894, 23.473], [3.14, 0.489, 21.335], [1.651, 4.254, 20.9], [3.578, 3.223, 20.518], [9.606, 1.385, 17.227], [6.686, 5.897, 23.47], [2.904, 1.382, 19.464], [10.191, 2.08, 24.989], [10.071, 7.422, 14.812], [8.437, 8.484, 24.568], [8.477, 7.976, 19.632], [8.442, 4.489, 22.99], [1.441, 1.764, 23.171], [1.432, 9.736, 22.982], [3.628, 9.795, 19.249], [6.689, 9.776, 24.939], [8.718, 9.435, 16.517], [4.942, 9.737, 22.983], [10.192, 4.522, 24.947], [1.498, 9.433, 20.823], [3.187, 2.077, 24.996], [8.906, 2.178, 14.8], [6.501, 3.38, 20.672], [4.933, 4.486, 22.99], [4.936, 3.23, 24.571], [6.978, 5.993, 21.222], [6.688, 4.523, 24.941], [3.42, 6.903, 19.944], [6.799, 6.91, 19.207], [10.212, 6.812, 19.567], [3.02, 5.649, 21.413], [8.436, 7.013, 23.178], [10.189, 0.645, 23.463], [6.687, 2.083, 24.992], [1.437, 8.48, 24.567], [6.687, 0.647, 23.464], [3.19, 7.33, 24.999], [10.186, 9.774, 24.938], [8.438, 1.764, 23.176], [7.488, 8.322, 14.077], [1.29, 0.15, 19.021], [1.44, 3.229, 24.569], [1.437, 4.485, 22.988], [7.483, 5.579, 16.37], [7.498, 5.538, 14.65], [3.467, 8.304, 15.739], [9.903, 7.966, 16.408], [3.045, 2.82, 17.809], [8.211, 7.022, 16.972], [1.29, 2.394, 20.285], [6.608, 4.53, 12.427], [4.279, 6.75, 16.124], [8.512, 0.125, 19.093], [4.951, 1.704, 16.991], [8.25, 4.07, 10.586], [5.552, 10.186, 11.682], [1.897, 5.312, 19.157], [6.438, 8.789, 18.257], [5.249, 6.686, 14.553], [0.163, 3.39, 18.19], [5.68, 3.348, 17.791], [3.132, 8.345, 21.373], [6.53, 0.75, 16.959], [6.911, 6.891, 13.422], [9.536, 2.871, 16.217], [10.361, 8.263, 21.063], [7.558, 9.979, 17.714], [5.146, 3.513, 19.588], [1.648, 7.955, 19.279], [8.211, 4.051, 16.797], [3.072, 5.46, 16.09], [0.887, 9.036, 16.684], [0.126, 6.639, 17.539]]}, "structure_after_r2SCAN": {"cell_angstrom": [10.5, 10.5, 30.0], "elements": "O O Si O O O O O O Si Si O Si Si Si O O O Si O O O Si O O O Si Si O O Si O O O Si O Si O O Si O O O O O Si O Si O Si Si O O Si Si Si O O O O O Si O O O O Si Si O O O O Hf Hf O Hf O O Hf O Hf O O Hf Hf O Hf O Hf O O O O O O Hf O O O O O Hf O Hf O O Hf Hf O O Hf O O O O O O O O O Hf O O O O Hf O O Hf Hf Hf O O Hf O Hf Hf O O O O O Hf O Ge O O W O O O O W O W O O O O O O O O O W W O Ge W O O O O O", "tags": "100001000111110101000100000111101001000111011101100111001001000100101010111212121111222121222211111122111121212122212122121122121111222222221122111111111111111111111111111111", "positions_angstrom": [[5.333, 4.321, 10.012], [2.27, 1.735, 8.192], [4.449, 5.534, 5.994], [8.019, 7.15, 5.001], [8.524, 3.012, 6.226], [10.271, 5.488, 10.154], [5.318, 6.712, 5.253], [0.569, 9.319, 8.441], [6.514, 10.289, 7.492], [2.822, 0.75, 9.336], [2.287, 7.978, 11.676], [5.833, 8.608, 9.555], [0.299, 2.974, 12.368], [1.806, 0.398, 12.085], [6.81, 8.898, 8.309], [9.355, 3.615, 12.886], [5.598, 1.404, 5.628], [8.328, 9.046, 8.927], [6.651, 0.181, 5.893], [6.735, 7.722, 7.199], [9.37, 0.597, 7.645], [3.322, 0.854, 12.499], [8.494, 4.187, 7.338], [1.124, 5.967, 8.117], [9.398, 8.479, 6.692], [2.342, 7.92, 6.97], [1.857, 1.486, 6.604], [9.729, 3.976, 9.912], [4.174, 1.254, 10.031], [2.327, 6.613, 12.581], [8.235, 4.54, 12.127], [7.057, 4.287, 8.039], [4.054, 4.59, 12.302], [2.818, 5.676, 5.9], [5.484, 4.293, 8.383], [1.495, 4.032, 12.708], [4.62, 2.615, 6.126], [8.17, 0.663, 5.457], [8.886, 5.684, 6.922], [5.368, 8.706, 11.103], [1.641, 9.292, 12.403], [6.23, 7.659, 12.012], [1.88, 10.378, 6.372], [3.803, 8.342, 11.23], [0.145, 2.939, 10.732], [1.206, 6.083, 9.722], [4.791, 5.529, 7.589], [2.54, 5.077, 12.04], [8.528, 6.151, 12.313], [1.972, 9.331, 7.605], [1.638, 6.504, 6.65], [6.252, 5.63, 19.7], [0.727, 1.433, 12.74], [5.368, 3.954, 11.61], [9.27, 1.555, 6.322], [6.573, 7.714, 5.579], [1.449, 7.568, 10.33], [0.367, 1.914, 6.045], [4.869, 4.063, 5.394], [4.597, 0.872, 17.591], [4.868, 2.918, 7.728], [9.285, 6.987, 6.04], [3.149, 9.836, 8.597], [5.467, 2.368, 11.917], [9.59, 3.572, 8.366], [6.321, 9.27, 5.107], [4.647, 1.037, 11.57], [9.541, 9.507, 7.948], [1.703, 0.544, 10.476], [3.066, 2.214, 5.807], [2.335, 5.13, 10.411], [0.346, 6.641, 5.649], [2.919, 4.602, 17.774], [9.607, 4.685, 21.316], [8.013, 10.611, 21.71], [4.502, 0.862, 23.887], [6.186, 1.836, 19.608], [9.752, 9.954, 23.409], [6.149, 9.858, 21.236], [8.0, 7.549, 25.422], [11.333, 1.867, 19.58], [1.698, 4.319, 16.158], [11.603, 5.607, 21.632], [3.722, 9.467, 18.038], [11.501, 6.11, 23.899], [4.498, 4.736, 25.372], [9.755, 3.445, 24.995], [6.53, 7.941, 20.777], [6.253, 8.697, 24.993], [10.345, 2.979, 20.784], [2.753, 7.226, 23.606], [6.25, 1.98, 23.602], [6.252, 7.228, 23.604], [4.5, 9.986, 25.355], [9.824, 5.782, 19.679], [9.912, 9.853, 21.332], [5.936, 2.534, 15.743], [4.85, 7.63, 18.243], [11.496, 0.574, 21.636], [6.678, 6.236, 17.025], [11.5, 7.548, 25.421], [4.502, 6.109, 23.899], [4.426, 0.754, 21.716], [2.941, 4.486, 21.35], [4.853, 3.546, 20.876], [10.364, 1.886, 17.682], [8.001, 6.112, 23.896], [4.166, 1.637, 19.838], [11.506, 2.295, 25.415], [10.907, 7.623, 15.367], [9.752, 8.7, 24.994], [9.844, 8.263, 20.023], [9.757, 4.704, 23.416], [2.756, 1.98, 23.597], [2.747, 9.951, 23.408], [4.859, 9.998, 19.652], [8.004, 9.992, 25.365], [9.692, 9.67, 17.05], [6.257, 9.952, 23.409], [11.506, 4.738, 25.373], [2.768, 9.692, 21.277], [4.502, 2.292, 25.422], [10.472, 2.585, 15.137], [7.787, 3.681, 20.961], [6.247, 4.702, 23.416], [6.251, 3.445, 24.997], [8.286, 6.265, 21.658], [8.002, 4.738, 25.367], [4.687, 7.195, 20.33], [8.165, 7.186, 19.766], [11.548, 7.031, 20.088], [4.302, 5.913, 21.781], [9.75, 7.229, 23.604], [11.504, 0.86, 23.889], [8.002, 2.298, 25.418], [2.752, 8.695, 24.993], [8.002, 0.863, 23.89], [4.504, 7.546, 25.425], [11.501, 9.99, 25.364], [9.753, 1.98, 23.602], [8.127, 8.656, 13.734], [2.506, 0.4, 19.401], [2.754, 3.444, 24.995], [2.752, 4.7, 23.414], [8.368, 6.007, 16.512], [8.269, 6.118, 14.803], [4.539, 8.826, 16.177], [10.878, 8.214, 16.959], [4.382, 3.291, 18.209], [9.038, 7.227, 17.544], [2.551, 2.693, 20.572], [6.641, 4.524, 12.485], [5.147, 7.132, 16.377], [9.763, 0.424, 19.568], [6.047, 2.044, 17.364], [8.259, 4.046, 10.588], [5.583, 10.217, 11.664], [2.925, 5.589, 19.597], [7.63, 9.227, 19.086], [5.88, 7.094, 14.657], [1.408, 3.508, 18.411], [6.934, 3.602, 18.102], [4.405, 8.614, 21.777], [7.544, 0.952, 17.373], [7.391, 7.168, 13.432], [10.676, 3.36, 16.63], [11.646, 8.487, 21.58], [8.653, 10.37, 18.272], [6.399, 3.814, 19.909], [2.844, 8.237, 19.717], [9.234, 4.513, 16.828], [3.845, 5.938, 16.372], [1.893, 9.242, 17.142], [1.12, 6.888, 18.016]]}, "run_times": ["melt and quench of 2 cells with the learned potential PET-MAD, 64 runs (174 atoms): 2,269 to 6,109 s each on 4 vCPUs (AMD EPYC, Intel Xeon).", "r²SCAN relaxation, 127 runs (174 atoms): 127 to 1,361 s each on 16 vCPUs (AMD EPYC, Intel Xeon).", "HSE06 single point, 4 runs (174 atoms): 421 to 807 s each on 16 vCPUs (AMD EPYC, Intel Xeon)."]}